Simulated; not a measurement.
{"formula": "NbV5Mo4", "space_group": "P4/mmm", "property": "optical response and colour of a metal", "method": {"name": "r²SCAN", "program": "dft", "known_error": "In our tests on 21 metals, its reflectance near 633 nm missed the measured one by 4 percentage points in the median, but by 19 to 28 in copper, TiN and AuAl₂, and in an earlier test by 38 in VN."}, "notes": ["The spectrum is that of independent particles, without local fields or spin–orbit coupling. The free electrons' damping isn't calculated, but taken as 0.1 eV. The transitions between bands are smeared by 0.1 eV, and their lifetimes, which would smooth peaks and dips, are left out.", "A reflectance is a flat surface's at normal incidence, and the colour is that of its mirror reflection in daylight. They and ε are means over polarisations. The film is free-standing and has that mean ε, and the sunlight is AM1.5G. The sphere is far smaller than the wavelength, and a value for a range is a mean over photon energy. The dip is the lowest clear local minimum from 390 to 750 nm, and its place is only rough.", "The lowest plasmon is taken as the first energy at which ε₁ rises through zero with an ε₂ under 2, or under 5 if that zero is sharp. The strongest peak of energy loss can lie far higher. Over 8 eV ε₁ often grazes zero, so the plasmon can be many eV wide, and another zero could have counted. Its energy hasn't been tested against measurement."], "values": {"unscreened_plasma_energy_of_free_electrons_eV": 6.41, "least_unscreened_plasma_energy_over_polarisations_eV": 5.39, "polarisation_of_plasmon_and_onset": "across c", "lowest_plasmon_eV": 11.16, "interband_onset_eV": null, "reflectance_percent": {"450 nm": 56, "550 nm": 61, "633 nm": 60, "650 nm": 60}, "permittivity_at_633_nm": {"ε1": -0.69, "ε2": 29}, "dip_in_reflectance": {"wavelength_nm": 420, "reflectance_percent": 55}, "interband_ε2": {"0.5 eV": 102, "0.75 eV": 44, "1 eV": 31, "1.25 eV": 28, "1.5 eV": 28, "2 eV": 28, "3 eV": 23, "5 eV": 15}, "plasmonic_quality_−ε1/ε2_at_633_nm": 0.02, "colour_CIELAB": {"L*": 82, "a*": -2, "b*": 3, "C*": 4}, "sunlight_absorbed_by_an_opaque_piece_percent": 33, "daylight_through_a_10_nm_film_percent": 15, "width_of_hyperbolic_range_eV": 0.0, "absorption_of_a_small_sphere_in_water_um2_per_um3": {"400 to 700 nm": 10, "700 to 1350 nm": 4.1}, "mean_interband_ε2_from_800_to_2500_nm": 39}, "structure": {"cell": {"a": 3.069, "c": 15.462}, "sites": [["Nb", "1a", 0, 0, 0], ["V", "1d", 0.5, 0.5, 0.5], ["V", "2h", 0.5, 0.5, 0.1081], ["V", "2h", 0.5, 0.5, 0.3034], ["Mo", "2g", 0, 0, 0.2031], ["Mo", "2g", 0, 0, 0.4014]], "relaxed_in": "r²SCAN", "starting_structure": "a calculated one from the Alexandria database"}, "ground_state": {"method": "r²SCAN", "program": "dft", "energy_above_hull_meV_per_atom": 28, "magnetic_order": "none"}, "notes_on_the_results": {"notes": ["The free electrons' plasma energy is 6.41 eV (6.9 across c and 5.4 along c). The plasmon is given for light polarised across c, where the crystal conducts best. That polarisation's ε₁ first rises through zero at 2.83 eV, but with an ε₂ of 22 that is too damped to count as a plasmon. The lowest zero that is sharp, or has little loss, is the plasmon at 11.16 eV.", "Up to 8 eV, the mean ε₂ of the transitions between bands has a local peak of 4.6 at 7.4 eV. For light polarised across c, the ε₂ of the transitions between bands is already over 1 at 0.3 eV, the lowest energy that is looked at, so no onset is given. A clear window, in which it stays under 1 just above the plasmon, is looked for only where the plasmon lies under 5 eV.", "The absorption of a small sphere of it in water has no strong, clear peak between 0.5 and 5 eV, but rises to 25 μm² per μm³ by 5 eV. The sphere's plasmon needs ε₁ near −3.5 and a small ε₂.", "From 2.83 eV to 2.90 eV, ε₁ is negative for one polarisation and positive for another. But to count as hyperbolic it has to be larger in size than ε₂ in both, and no such range is 0.05 eV wide. Within that stretch it comes nearest at 2.86 eV, where ε is 0.43 + 22i across c and −0.36 + 22i along c."]}, "run_times": {"this_property": ["r²SCAN single point with independent-particle optics (10 atoms, 392 k-points, 165 bands, k·p interpolation between the k-points): 1.8 min on 4 vCPUs (AMD EPYC)."]}}